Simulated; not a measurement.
{"formula": "Pd8AgGa2", "space_group": "C2/m", "property": "Bader charges", "method": {"name": "r²SCAN, with Bader's analysis of the density", "program": "our DFT code", "known_error": "In our tests on over 100 crystals, our DFT code's and VASP's mean charges of an element differed by 0.01 e in the median, and by about 0.3 e at most, in perchlorates, where our DFT code's match a calculation with all the electrons."}, "notes": ["Sites are numbered by element in the order of the structure's list, and are given only where an element's atoms differ by 0.05 e or more.", "A Bader charge is not an oxidation state: in a salt it's usually smaller, and in an alloy it also counts how the atoms share the space.", "Our own script averages the atoms' charges, and gives any maximum of the density on a bond between two like atoms of a non-metal or metalloid to those atoms.", "Electrons between the atoms, as in an electride, count as an atom's unless the density has a maximum there."], "structure": {"cell": {"a": 13.72, "b": 4.033, "c": 6.337, "beta": 109.98}, "sites": [["Pd", "4i", 0.1043, 0, 0.4717], ["Pd", "4i", 0.1798, 0, 0.9268], ["Pd", "4i", 0.3461, 0, 0.778], ["Pd", "4i", 0.4572, 0, 0.2729], ["Ag", "2a", 0, 0, 0], ["Ga", "4i", 0.2818, 0, 0.3394]], "relaxed_in": "r²SCAN", "starting_structure": "a calculated one from the Alexandria database"}, "values": {"mean_charges_e": {"Pd": -0.2, "Ag": 0.12, "Ga": 0.73}, "charges_of_unlike_sites_e": {"Pd1": -0.21, "Pd2": -0.18, "Pd3": -0.24, "Pd4": -0.14}, "mean_basin_volumes_Å3": {"Pd": 15.9, "Ag": 15.5, "Ga": 11.2}}, "ground_state": {"method": "r²SCAN", "program": "our DFT code", "energy_above_hull_meV_per_atom": 19, "magnetic_order": "none"}, "run_times": {"this_property": ["Our DFT code, r²SCAN single point with Bader charges (11 atoms, 576 k-points): 23 s on 16 vCPUs (AMD EPYC)."]}}